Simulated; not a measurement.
{"formula": "PdPt3Ag2", "space_group": "P-3m1", "property": "Bader charges", "method": {"name": "r²SCAN, with Bader's analysis of the density", "program": "our DFT code", "known_error": "In our tests on over 100 crystals, our DFT code's and VASP's mean charges of an element differed by 0.01 e in the median, and by about 0.3 e at most, in perchlorates, where our DFT code's match a calculation with all the electrons."}, "notes": ["Sites are numbered by element in the order of the structure's list, and are given only where an element's atoms differ by 0.05 e or more.", "A Bader charge is not an oxidation state: in a salt it's usually smaller, and in an alloy it also counts how the atoms share the space.", "Our own script averages the atoms' charges, and gives any maximum of the density on a bond between two like atoms of a non-metal or metalloid to those atoms.", "Electrons between the atoms, as in an electride, count as an atom's unless the density has a maximum there.", "The values leave out spin–orbit coupling."], "caution": "The crystal's structure or ground state is in some doubt; see the notes after the results.", "structure": {"cell": {"a": 2.774, "c": 14.154}, "sites": [["Pd", "1a", 0, 0, 0], ["Pt", "1b", 0, 0, 0.5], ["Pt", "2d", "1/3", "2/3", 0.1626], ["Ag", "2d", "1/3", "2/3", 0.6691]], "relaxed_in": "r²SCAN", "starting_structure": "a calculated one from the Open Quantum Materials Database"}, "values": {"mean_charges_e": {"Pd": 0.12, "Pt": -0.19, "Ag": 0.22}, "charges_of_unlike_sites_e": {"Pt1": -0.22, "Pt2": -0.17}, "mean_basin_volumes_Å3": {"Pd": 14.4, "Pt": 16.9, "Ag": 14.6}}, "ground_state": {"method": "r²SCAN", "program": "our DFT code", "energy_above_hull_meV_per_atom": 10, "magnetic_order": "ferromagnetic", "kind_of_order_is_decided_in_this_method": false}, "notes_on_the_results": {"notes": ["The remaining notes are on the crystal's structure and ground state.", "The magnetic order is undecided, since the lowest states are too close to rank with confidence. DFT often gives a metal weak moments that the real one lacks, so this one's may not be real."]}, "run_times": {"this_property": ["Our DFT code, r²SCAN single point with Bader charges (6 atoms, 1,200 k-points, spin-polarised): 71 s on 4 vCPUs (AMD EPYC)."]}}